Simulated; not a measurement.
{"formula": "WNiRh6", "space_group": "C2/m", "property": "relaxed structure and formation energy", "method": {"name": "r²SCAN", "program": "dft", "known_error": "On magnetic metals in our tests, it missed measured formation enthalpies by 0.08 eV per atom and volumes by 2% on average. Its competing phases and elements may have used any of our builds. Put on one zero, their energies agreed within 0.13 meV per atom in nine of ten, but about one magnetic run in fifty ended in another state."}, "notes": ["A learned potential took the relaxation's first steps, and DFT finished it. No distortion of lower symmetry was looked for, except any that an order of spins or orbitals brings, so the crystal may be unstable against one.", "The values with spin–orbit coupling rest on a further run, with no atom moved and the spins started along c. All the others leave it out.", "The hull is built from a list of measured and predicted phases of these elements, in the same method. Most of those were relaxed by a learned potential and then loosely by DFT, which in a few left the potential's cell as it was.", "In our tests the cohesive energies of 22 transition metals missed by 0.4 eV per atom on average, and a compound carries its elements' errors in proportion.", "The states at the Fermi level are averaged over about 0.1 eV.", "A label such as Rh1 counts that element's sites, in the structure's order.", "The formation energy is relative to bcc W, ferromagnetic fcc Ni and fcc Rh.", "Our list of phases has no other structure of this formula, so none was compared."], "caution": "Some of these results are doubtful; see the notes after them.", "values": {"formation_energy_eV_per_atom": -0.095, "energy_above_hull_meV_per_atom": 62, "cohesive_energy_eV_per_atom": 5.75, "band_gap_eV": 0.0, "states_at_fermi_level_per_eV_per_atom": 1.15, "unenhanced_sommerfeld_coefficient_mJ_per_K2_per_mol_of_atoms": 2.72, "density_g_per_cm3": 13.12, "volume_Å3_per_atom": 13.61, "magnetic_order": "ferromagnetic", "kind_of_order_is_decided_in_this_method": true, "net_moment_μB_per_formula_unit": 0.72, "formation_energy_with_spin_orbit_eV_per_atom": -0.092, "band_gap_with_spin_orbit_eV": 0.0, "dimensions_of_bonding": 3, "is_polar": false, "nearest_neighbours_Å": {"Rh–Rh": 2.66, "Ni–Rh": 2.67, "W–Rh": 2.68}, "neighbours": {"W": "12 Rh at 2.68 Å [cuboctahedron]", "Ni": "12 Rh (6 at 2.67, 2 at 2.68 and 4 at 2.69 Å) [cuboctahedron]", "Rh1": "8 Rh (1 at 2.66, 3 at 2.68 and 4 at 2.69 Å), 1 Ni at 2.67 Å and 3 W at 2.68 Å [cuboctahedron]", "Rh2": "8 Rh (1 at 2.67, 6 at 2.68 and 1 at 2.69 Å), 3 Ni (2 at 2.67 and 1 at 2.68 Å) and 1 W at 2.68 Å [cuboctahedron]", "Rh3": "8 Rh at 2.66 to 2.69 Å, 2 W at 2.68 Å and 2 Ni at 2.69 Å [cuboctahedron]"}, "shortest_distances_of_other_pairs_Å": {"W–Ni": 3.79, "W–W": 3.8, "Ni–Ni": 3.8}, "lowest_mixture_of_other_formulas": [{"formula": "WRh5", "space_group": "Cmmm", "share_of_atoms": 0.5, "formation_energy_eV_per_atom": -0.202, "structure_is_from": "Alexandria"}, {"formula": "WRh8", "space_group": "I4/mmm", "share_of_atoms": 0.375, "formation_energy_eV_per_atom": -0.15, "structure_is_from": "Alexandria"}, {"formula": "Ni", "share_of_atoms": 0.125}], "energy_above_that_mixture_meV_per_atom": 62}, "structure": {"cell": {"a": 8.459, "b": 3.797, "c": 7.589, "beta": 116.69}, "sites": [["W", "2a", 0, 0, 0], ["Ni", "2c", 0, 0, 0.5], ["Rh", "4i", 0.2502, 0, 0.8743], ["Rh", "4i", 0.2509, 0, 0.3761], ["Rh", "4i", 0.4987, 0, 0.7509]], "relaxed_in": "r²SCAN", "before_relaxation": {"source": "a calculated one from the Alexandria database", "space_group": "C2/m", "cell": {"a": 8.562, "b": 3.837, "c": 7.679, "beta": 116.73}, "sites": [["W", "2a", 0, 0, 0], ["Ni", "2c", 0, 0, 0.5], ["Rh", "4i", 0.2504, 0, 0.8744], ["Rh", "4i", 0.2515, 0, 0.3756], ["Rh", "4i", 0.4986, 0, 0.751]]}}, "notes_on_the_results": {"notes": ["DFT often gives a metal weak moments that the real one lacks, so this one's may not be real.", "Its states at the Fermi level have no value with spin–orbit coupling, since the ground state and the further runs with it and without it don't all have the same net moment, which may or may not be the coupling's doing."]}, "run_times": {"relaxation_and_ground_state": ["The learned potential PET-OMat, first guess at the structure, which DFT may not use (8 atoms): 11 s on 4 vCPUs (AMD EPYC).", "r²SCAN single point, 4 runs (8 atoms): from 12 s (324 k-points, light settings) to 20 s (288 k-points, spin-polarised, light settings) on 4 vCPUs (AMD EPYC), summing to 65 s.", "r²SCAN single point, 12 runs (spin-polarised): from 10 s (8 atoms, 384 k-points, light settings) to 1.8 min (32 atoms, 108 k-points, light settings) on 16 vCPUs (AMD EPYC), summing to 6.5 min.", "r²SCAN relaxation (8 atoms, 400 k-points, spin-polarised, 5 steps): 21 s on 16 vCPUs (AMD EPYC).", "r²SCAN single point with band energies (8 atoms, 864 k-points, bands at 614 k-points, spin-polarised): 36 s on 16 vCPUs (AMD EPYC).", "r²SCAN single point with density of states (8 atoms, 192 k-points, 1,536-point k-mesh for the density of states, spin-polarised): 18 s on 16 vCPUs (AMD EPYC).", "r²SCAN+SOC single point with density of states (8 atoms, 192 k-points, 1,536-point k-mesh for the density of states): 53 s on 16 vCPUs (AMD EPYC).", "Together these used 2.4 vCPU-hours."]}}